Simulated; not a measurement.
{"formula": "KMgP", "space_group": "P4/nmm", "property": "infrared spectrum", "method": {"name": "r²SCAN, from the harmonic vibrations at Γ and the Born charges", "program": "dft", "known_error": "In our tests of r²SCAN on 200 measured infrared and Raman lines of 41 crystals, half of the frequencies were within 1.6% and nine in ten within 7%, soft ones worst, but no intensity was compared with a measurement."}, "notes": ["By symmetry, the optical modes are 2A1g + B1g + 3Eg, seen in Raman spectra alone; and 2A2u + 2Eu, seen in infrared spectra alone.", "Only a few kinds of bond are examined in naming a mode's motion, so it may also stretch others.", "The lines are at their harmonic, transverse frequencies. Stability away from Γ wasn't calculated. Intensities are areas, averaged over directions and for a mole of the formula as it's written. A relative one has the largest as 100, and is null where symmetry forbids the line. Brackets give the direction of the field that is absorbed. Only the main shares of the kinetic energy are given.", "The remaining notes are on the crystal's structure and ground state.", "The gap in r²SCAN is typically 20 to 30% too narrow, by our tests."], "values": {"infrared_active_lines": 4, "strongest_line_cm-1": 274, "its_intensity_km_per_mol": 817, "total_intensity_km_per_mol": 1069, "highest_polar_longitudinal_frequency_cm-1": 365, "lines": [{"frequency_cm-1": 108, "symmetry": "Eg", "relative_intensity": null, "raman_active": true, "kinetic_energy": "K 99%"}, {"frequency_cm-1": 115, "symmetry": "Eu (⊥ c)", "relative_intensity": 9, "raman_active": false, "kinetic_energy": "K 59%, P 21%, Mg 20%"}, {"frequency_cm-1": 136, "symmetry": "A1g", "relative_intensity": null, "raman_active": true, "kinetic_energy": "K 99%"}, {"frequency_cm-1": 148, "symmetry": "A2u (∥ c)", "relative_intensity": 13, "raman_active": false, "kinetic_energy": "K 57%, P 34%"}, {"frequency_cm-1": 207, "symmetry": "Eg", "relative_intensity": null, "raman_active": true, "kinetic_energy": "P 80%, Mg 20%"}, {"frequency_cm-1": 219, "symmetry": "B1g", "relative_intensity": null, "raman_active": true, "kinetic_energy": "Mg 100%"}, {"frequency_cm-1": 247, "symmetry": "A1g", "relative_intensity": null, "raman_active": true, "kinetic_energy": "P 99%"}, {"frequency_cm-1": 274, "symmetry": "Eu (⊥ c)", "relative_intensity": 100, "raman_active": false, "kinetic_energy": "Mg 54%, P 46%", "motion": "stretches Mg–P"}, {"frequency_cm-1": 305, "symmetry": "Eg", "relative_intensity": null, "raman_active": true, "kinetic_energy": "Mg 80%, P 19%", "motion": "stretches Mg–P"}, {"frequency_cm-1": 347, "symmetry": "A2u (∥ c)", "relative_intensity": 9, "raman_active": false, "kinetic_energy": "Mg 65%, P 33%", "motion": "stretches Mg–P"}]}, "structure": {"origin_choice": 2, "cell": {"a": 4.448, "c": 7.562}, "sites": [["K", "2c", 0.25, 0.25, 0.3602], ["Mg", "2a", 0.75, 0.25, 0], ["P", "2c", 0.25, 0.25, 0.8151]], "relaxed_in": "r²SCAN", "starting_structure": "a calculated one from the Materials Project"}, "ground_state": {"method": "r²SCAN", "program": "dft", "energy_above_hull_meV_per_atom": 0, "magnetic_order": "none"}, "notes_on_the_results": {"notes": ["The Born charges, as means over directions and each element's atoms, are 1.11 for K, 1.50 for Mg and −2.61 for P. A line's dipole needn't follow from the mean Born charges, since their principal values run from 0.64 to 1.92 for Mg and from −2.93 to −1.97 for P."]}, "run_times": {"this_property": ["r²SCAN DFPT Γ-point phonons, permittivity and Born charges with their ground state (6 atoms, 100 k-points, further k-points of its own for the field's response): 77 s on 4 vCPUs (Intel Xeon)."]}}